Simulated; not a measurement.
{"formula": "Cs2Pa3ReO12", "space_group": "R-3m", "property": "refractive index and optical absorption", "method": {"name": "r²SCAN with spin–orbit coupling, by independent particles, with the shift that would give HSE06's gap without the coupling, and without excitons, local fields or phonons", "program": "dft", "known_error": "In our tests it missed 15 measured gaps of compounds of Tl, Pb or Bi by 0.4 eV on average, mostly too low, and eight refractive indices were 4% too high."}, "notes": ["Each transition is smeared by 0.1 eV, which limits how well an onset is placed.", "r²SCAN misplaces the f levels of Pa, so the transitions from or to them are unreliable.", "The remaining notes are on the crystal's structure and ground state.", "Few compounds of Pa have been made, so a missing competing phase is likelier than usual.", "Where empty 5f levels set the gap, that in r²SCAN can be far narrower than a hybrid functional's, and we haven't tested it against measurement.", "With spin–orbit coupling a gap in r²SCAN is usually too narrow, so it needn't be nearer the real one than the gap without."], "structure": {"cell": {"a": 7.969, "c": 18.974}, "sites": [["Cs", "6c", 0, 0, 0.3781], ["Pa", "9d", 0.5, 0, 0.5], ["Re", "3a", 0, 0, 0], ["O", "18h", 0.1112, 0.8888, 0.944], ["O", "18h", 0.1276, 0.8724, 0.1931]], "relaxed_in": "r²SCAN", "starting_structure": "a calculated one from the Alexandria database"}, "values": {"refractive_index_at_long_wavelengths": 2.02, "electronic_permittivity": 4.07, "refractive_index_at_589_nm": 2.1, "refractive_index_at_589_nm_by_polarisation": {"across c": 2.11, "along c": 2.1}, "birefringence_at_long_wavelengths": 0.014, "birefringence_at_589_nm": 0.0, "abbe_number": 14, "onset_of_direct_absorption_at_1_per_μm_eV": 3.11, "onset_above_band_gap_eV": 0.07, "onset_of_direct_absorption_at_10_per_μm_eV": 3.86, "direct_absorption_at_589_nm_per_μm": 0, "efficiency_of_an_ideal_solar_cell_0.5_μm_thick_by_direct_absorption_percent": 3.2}, "ground_state": {"method": "r²SCAN", "program": "dft", "energy_above_hull_meV_per_atom": 68, "magnetic_order": "none"}, "notes_on_the_results": {"notes": ["Every transition is moved up by 1.02 eV, which without the coupling would make the least direct gap 3.42 eV, as in HSE06. The coupling narrows r²SCAN's least direct gap by 0.32 eV, to 2.08 eV, which the shift makes 3.09 eV. It narrows r²SCAN's band gap by 0.27 eV, and the same change turns the 3.31 eV in HSE06 into 3.04 eV.", "The polarisations' onsets lie close together: their spread, from where one reaches 1 per μm to where all do, is 0.03 eV.", "Up to 10 eV, the mean ε₂, smoothed by 0.1 eV, has peaks of 4.6 at 4.6 eV and 2.6 at 6.6 eV.", "Sunlight (AM1.5G) offers 1.6 mA/cm² above the band gap of 3.04 eV, of which a film 500 nm thick on a mirror, with no reflection at its front, absorbs 1.3 by direct transitions. With only the radiative loss of a perfect absorber with that gap, a film's efficiency would be 3.2%.", "Without the coupling, by the same functional and shift, absorption would reach 1 per μm at 3.47 eV, which is 0.16 eV above its band gap of 3.31 eV; the spread between polarisations would be 0.11 eV; the index at 589 nm would be 2.10; the Abbe number would be 15.6; a film's efficiency would be 1.3%."]}, "run_times": {"this_property": ["HSE06 single point with band energies (18 atoms, 3×3×3 k-mesh, bands at 5 k-points): 2.5 min on 16 vCPUs (Intel Xeon).", "r²SCAN+SOC single point with band energies (18 atoms, 3×3×3 k-mesh, with a search for the band edges over many further k-points): 14 s on 16 vCPUs (AMD EPYC).", "r²SCAN+SOC single point with independent-particle optics (18 atoms, 50 k-points, 3,200-point k-mesh for the optics, 218 empty bands): 80 min on 32 vCPUs (Intel Xeon).", "r²SCAN single point with independent-particle optics (18 atoms, 50 k-points, 3,200-point k-mesh for the optics, 181 bands): 52 s on 16 vCPUs (AMD EPYC).", "r²SCAN single point with independent-particle optics (18 atoms, 4×4×4 k-mesh, 181 bands, k·p interpolation between the k-points): 2.3 min on 4 vCPUs (Intel Xeon).", "Together these used 44 vCPU-hours."]}}